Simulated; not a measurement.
{"formula": "Ti2Ir", "space_group": "I4/mmm", "property": "electric field gradients and quadrupole couplings", "method": {"name": "r²SCAN", "program": "dft", "known_error": "These runs use's own PAW data, which differ from the ground state's."}, "notes": ["The gradients are for atoms at rest. Vzz is the tensor's principal value of largest size. A coupling is the size of eQVzz/h, for the isotope's tabulated quadrupole moment Q (Stone, IAEA, INDC(NDS)-0833, 2021).", "Spin–orbit coupling is left out, which can move the gradients at and beside Ir. In our tests it moved some heavy elements' by next to nothing, and Bi's in Bi₂Se₃ by over half."], "caution": "Some of these results are doubtful; see the notes after them.", "values": {"sites": {"Ti": {"Vzz_1e21_V_per_m2": 1.66, "asymmetry": 0.0, "isotope": "49Ti", "quadrupole_coupling_size_MHz": 9.94, "highest_NQR_line_MHz": 2.13}, "Ir": {"Vzz_1e21_V_per_m2": -11.0, "asymmetry": 0.0, "Vzz_axis": "along c", "isotope": "191Ir", "quadrupole_coupling_size_MHz": 217, "highest_NQR_line_MHz": 109}}}, "structure": {"cell": {"a": 3.061, "c": 9.756}, "sites": [["Ti", "4e", 0, 0, 0.3378], ["Ir", "2a", 0, 0, 0]], "relaxed_in": "r²SCAN", "starting_structure": "a calculated one, made by putting other elements into a structure from the Materials Project or the Crystallography Open Database and relaxing it with the learned potential PET-OMat"}, "ground_state": {"method": "r²SCAN", "program": "dft", "energy_above_hull_meV_per_atom": 0, "magnetic_order": "none"}, "notes_on_the_results": {"notes": ["By Löwdin's projections in the DFT code, Ir's d orbitals hold 8.01 electrons, and dxy + dx²−y² − (dxz + dyz)/2 − dz² is +0.05, with z along the axis of Vzz. These counts move charge from anions to cations, so they compare only between sites with like neighbours, and to about 0.03 electron. A positive imbalance makes Vzz more positive, but uneven p orbitals, which aren't counted, often outweigh it.", "The gradient at Ir is less sure than the known error says.", "At Ti, a coarser mesh of k-points may change the gradient by up to a quarter, or by 0.04 × 10²¹ V/m² where it is small.", "The remaining notes are on the crystal's structure and ground state.", "Learned potentials relaxed some other structures of this formula and put them higher, and DFT didn't calculate them, so one may still be lower."]}, "run_times": {"this_property": ["r²SCAN single point with electric field gradients (3 atoms, 23,328 k-points): 48 s on 4 vCPUs (Intel Xeon).", "r²SCAN single point with electric field gradients on a coarser k-mesh as a check (3 atoms, 9,000 k-points): 53 s on 4 vCPUs (Intel Xeon).", "r²SCAN single point (3 atoms, 4,608 k-points): 12 s on 4 vCPUs (AMD EPYC).", "Together these used 7.5 vCPU-minutes."]}}